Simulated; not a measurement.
{"formula": "CaBi2O4", "space_group": "C2/m", "property": "elastic stiffness", "method": {"name": "r²SCAN, from the stresses under strains of about 1% with the atoms relaxed, at 0 K", "program": "dft", "known_error": "In our tests of r²SCAN on semiconductors and insulators without moments, the bulk modulus was typically 6% from the measured one (167 crystals), and the shear modulus 4%, mostly too high (57)."}, "notes": ["The constants are the independent ones, in Voigt's notation, with x along a and y in the plane of a and b.", "The first three moduli are a polycrystal's, as Hill's means of Reuss's and Voigt's bounds, and they give the sound speeds and the Debye temperature. The hydrostatic bulk modulus is a single crystal's, in the limit of zero pressure. The minimum conductivity is Cahill's estimate of what vibrations alone would carry in the same solid fully disordered, at high temperature, and isn't the crystal's.", "An elastically stable crystal can still have unstable vibrations.", "The values leave out spin–orbit coupling."], "caution": "Some of these results are doubtful; see the notes after them.", "structure": {"cell": {"a": 11.241, "b": 3.519, "c": 6.653, "beta": 112.82}, "sites": [["Ca", "2a", 0, 0, 0], ["Bi", "4i", 0.2131, 0, 0.7294], ["O", "4i", 0.1831, 0, 0.3236], ["O", "4i", 0.368, 0, 0.0434]], "relaxed_in": "r²SCAN", "starting_structure": "a calculated one from the Alexandria database"}, "values": {"bulk_modulus_GPa": 50.3, "shear_modulus_GPa": 28.5, "young_modulus_GPa": 71.9, "poisson_ratio": 0.26, "elastically_stable": true, "elastic_constants_GPa": {"C11": 86.1, "C12": 21.5, "C13": 19.6, "C22": 143, "C23": 48.4, "C33": 83.2, "C44": 39.2, "C55": 33.2, "C66": 17.1, "C15": -5.5, "C25": -0.7, "C35": -19.5, "C46": 11.6}, "density_g_per_cm3": 7.15, "hydrostatic_bulk_modulus_GPa": 46.0, "bulk_modulus_bounds_GPa": [46.0, 54.6], "shear_modulus_bounds_GPa": [24.2, 32.8], "universal_anisotropy_index": 1.9, "bulk_over_shear_modulus": 1.77, "young_moduli_along_x_y_z_GPa": [80.5, 110, 54.6], "linear_compressibilities_along_x_y_z_per_TPa": [9.2, 2.12, 10.4], "longitudinal_sound_speed_km_per_s": 3.51, "transverse_sound_speed_km_per_s": 2.0, "mean_sound_speed_km_per_s": 2.22, "debye_temperature_K": 255, "minimum_lattice_thermal_conductivity_W_per_m_K": 0.62}, "ground_state": {"method": "r²SCAN", "program": "dft", "energy_above_hull_meV_per_atom": 27, "magnetic_order": "none"}, "notes_on_the_results": {"notes": ["The crystal is so anisotropic that its polycrystal's shear modulus, and what follows from that, is only a rough guide.", "The remaining notes are on the crystal's structure and ground state.", "The crystal lies 27 meV per atom above another structure of this formula, one from the Materials Project in space group C2/c.", "Without spin–orbit coupling, a wide gap in r²SCAN of an oxide of Bi is typically within about 10% of the measured edge of absorption."]}, "run_times": {"this_property": ["r²SCAN relaxation in a fixed cell for the elastic constants, 9 runs (7 atoms, 200 k-points): from 6 s (1 step) to 13 s (5 steps) on 16 vCPUs (AMD EPYC), summing to 94 s."]}}